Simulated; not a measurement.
{"formula": "CaRuF6", "space_group": "C2/m", "property": "Mössbauer parameters", "of": {"nucleus": "99Ru"}, "method": {"name": "r²SCAN+rVV10", "program": "dft", "known_error": "In our tests its isomer shifts missed 11 measured ones by 0.06 mm/s on average, of a range of 1.9."}, "notes": ["The parameters are for atoms at rest. Velocities are for the γ ray of 89.4 keV. The coupling is eQVzz, for the excited level's tabulated quadrupole moment Q of +231 mb (Stone, IAEA, INDC(NDS)-0833, 2021).", "The hyperfine field rests on the calculated magnetic order, leaves out its orbital and dipolar parts, which can be as large, and isn't given as a value. In our tests on two oxides, with parallel spins, it was 0.9 and 2.9 times the measured one.", "The isomer shift is against Ru metal, from the density at the nucleus by a straight line that is fitted to the measured shifts of 11 sites. Four of those are complex ions, which we calculated in salts of our own choice. We haven't compared this nucleus's calculated couplings with measured ones.", "The gradients are those of the magnetic state, whose order, uneven filling of the orbitals or slight distortion can give a site a gradient or an asymmetry that the structure's symmetry forbids.", "The gradient at Ru depends on how its open d shell is filled, which spin–orbit coupling, left out here, can change. In our tests on four salts of Fe with nearly degenerate d orbitals, the splittings were mostly 1.6 to 3 times too large.", "The remaining notes are on the crystal's structure and ground state.", "Without a U, the gap in r²SCAN+rVV10 of a compound with moments on an open d shell can be several times too narrow.", "r²SCAN+rVV10 can choose the wrong magnetic order, or give one to a crystal that really has none."], "caution": "The crystal's structure or ground state is in some doubt; see the notes after the results.", "structure": {"cell": {"a": 5.434, "b": 7.711, "c": 5.111, "beta": 100.85}, "sites": [["Ca", "2a", 0, 0, 0], ["Ru", "2d", 0, 0.5, 0.5], ["F", "4i", 0.2241, 0, 0.6726], ["F", "8j", 0.1718, 0.3359, 0.7616]], "relaxed_in": "r²SCAN+rVV10", "starting_structure": "a calculated one from the Alexandria database"}, "values": {"sites": {"Ru": {"isomer_shift_mm_per_s": -0.31, "quadrupole_coupling_mm_per_s": 1.68, "Vzz_1e21_V_per_m2": 21.7, "asymmetry": 0.09, "Vzz_axis": "at 17° to its shortest bond (to F)", "contact_hyperfine_field_T": null}}}, "ground_state": {"method": "r²SCAN+rVV10", "program": "dft", "energy_above_hull_meV_per_atom": 23, "magnetic_order": "antiferromagnetic"}, "notes_on_the_results": {"notes": ["At Ru the calculation gives a contact hyperfine field of size 42.7 T.", "By Löwdin's projections, Ru's d orbitals hold 5.85 electrons, and dxy + dx²−y² − (dxz + dyz)/2 − dz² is +0.72, with z along the axis of Vzz. These counts move charge from anions to cations, so they compare only between sites with like neighbours, and to about 0.03 electron. A positive imbalance makes Vzz more positive, but uneven p orbitals, which aren't counted, often outweigh it.", "The remaining notes are on the crystal's structure and ground state.", "The crystal lies 23 meV per atom above another structure of this formula, one built by analogy in space group R-3.", "The ground state leaves out spin–orbit coupling, which is strong on Ru, and can change or remove the moments, and with them the order and any gap."]}, "run_times": {"this_property": ["r²SCAN+rVV10 single point with electric field gradients (16 atoms, 224 k-points, spin-polarised): 28 s on 16 vCPUs (AMD EPYC).", "r²SCAN+rVV10 single point (16 atoms, 224 k-points, spin-polarised): 47 s on 16 vCPUs (AMD EPYC).", "Together these used 20 vCPU-minutes."]}}